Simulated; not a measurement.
{"formula": "La4AgZn3", "space_group": "P4/mmm", "property": "Bader charges", "method": {"name": "r²SCAN, with Bader's analysis of the density", "program": "our DFT code", "known_error": "In our tests on over 100 crystals, our DFT code's and VASP's mean charges of an element differed by 0.01 e in the median, and by about 0.3 e at most, in perchlorates, where our DFT code's match a calculation with all the electrons."}, "notes": ["Sites are numbered by element in the order of the structure's list, and are given only where an element's atoms differ by 0.05 e or more.", "A Bader charge is not an oxidation state: in a salt it's usually smaller, and in an alloy it also counts how the atoms share the space.", "Our own script averages the atoms' charges, and gives any maximum of the density on a bond between two like atoms of a non-metal or metalloid to those atoms.", "Electrons between the atoms, as in an electride, count as an atom's unless the density has a maximum there."], "caution": "The crystal's structure or ground state is in some doubt; see the notes after the results.", "structure": {"cell": {"a": 3.77, "c": 15.061}, "sites": [["La", "2g", 0, 0, 0.1306], ["La", "2g", 0, 0, 0.3764], ["Ag", "1c", 0.5, 0.5, 0], ["Zn", "1d", 0.5, 0.5, 0.5], ["Zn", "2h", 0.5, 0.5, 0.2537]], "relaxed_in": "r²SCAN", "starting_structure": "a calculated one from the Alexandria database"}, "values": {"mean_charges_e": {"La": 1.16, "Ag": -1.23, "Zn": -1.13}, "charges_of_unlike_sites_e": {"La1": 1.2, "La2": 1.12}, "mean_basin_volumes_Å3": {"La": 25.6, "Ag": 30.3, "Zn": 27.1}}, "ground_state": {"method": "r²SCAN", "program": "our DFT code", "energy_above_hull_meV_per_atom": 0, "magnetic_order": "ferromagnetic", "kind_of_order_is_decided_in_this_method": false}, "notes_on_the_results": {"notes": ["The remaining notes are on the crystal's structure and ground state.", "The magnetic order is undecided, since the lowest states are too close to rank with confidence. DFT often gives a metal weak moments that the real one lacks, so this one's may not be real."]}, "run_times": {"this_property": ["Our DFT code, r²SCAN single point with Bader charges (8 atoms, 400 k-points, spin-polarised): 2.6 min on 4 vCPUs (AMD EPYC)."]}}